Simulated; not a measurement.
{"formula": "Ca2YSc", "space_group": "P4mm", "property": "a calculation that gave no result", "of": {"calculation": "magnetocrystalline anisotropy", "settings": {"functional": "r2SCAN", "self-consistent": false}}, "method": {"name": "magnetocrystalline anisotropy, for the crystal as relaxed in r²SCAN", "program": "dft"}, "notes": ["The remaining notes are on the crystal's structure and ground state.", "r²SCAN can give a metal moments that are too large, or that the real one lacks, and can choose the wrong order."], "structure": {"cell": {"a": 3.779, "c": 9.902}, "sites": [["Ca", "1a", 0, 0, 0], ["Ca", "1b", 0.5, 0.5, 0.2961], ["Y", "1a", 0, 0, 0.5686], ["Sc", "1b", 0.5, 0.5, 0.7641]], "relaxed_in": "r²SCAN", "starting_structure": "a calculated one from the Alexandria database"}, "ground_state": {"method": "r²SCAN", "program": "dft", "energy_above_hull_meV_per_atom": 104, "magnetic_order": "ferromagnetic"}, "notes_on_the_results": {"notes": ["The anisotropy is not settled, since the spins' response to spin–orbit coupling could not be solved."]}, "run_times": {"this_calculation": ["r²SCAN single point with force-theorem magnetic anisotropy, stopped by an error (4 atoms, 288 k-points, spin-polarised): 35 s on 16 vCPUs (Intel Xeon)."]}}